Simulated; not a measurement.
{"formula": "LiIn", "space_group": "Fd-3m", "property": "sound speeds, the Debye temperature, and rough estimates of the thermal conductivity", "method": {"name": "Christoffel's equation for sound, starting from the crystal as relaxed in PBE+D3", "program": "dft", "run_in": "PBE+D3", "by_quantity": ["Debye temperature, longitudinal speed of sound, transverse speed of sound: PBE+D3, from the elastic constants"], "in_general": "The elastic constants, from strained cells in the ground state's own method, give the speeds and the Debye temperature. Cahill's model gives the conductivity of a glass, and Slack's formula a rough one for the crystal, with no scattering calculated and the anharmonicity guessed from Poisson's ratio. In our test on 51 measured crystals, with r²SCAN's elastic constants, Slack's was typically off by a factor of 2.6, either way. The ground state's own program gives the stresses. Our own scripts fit the elastic constants to them, and apply the published formulas."}, "values": {"longitudinal_sound_speed_of_a_polycrystal_in_km/s": 3.3, "shear_sound_speed_of_a_polycrystal_in_km/s": 1.58, "Debye_mean_of_the_sound_speeds_in_km/s": 1.58, "highest_sound_speed_in_any_direction_in_km/s": 3.98, "lowest_sound_speed_in_any_direction_in_km/s": 0.69, "acoustic_impedance_of_a_polycrystal_in_MRayl": 17.4, "Debye_temperature_from_the_elastic_constants_in_K": 175, "least_lattice_thermal_conductivity_at_300_K_by_Cahill's_model_in_W/(m_K)": 0.48, "lattice_thermal_conductivity_at_300_K_by_Slack's_formula_in_W/(m_K)": null}, "structure": {"origin_choice": 2, "cell": {"a": 6.75}, "sites": [["Li", "8a", 0.125, 0.125, 0.125], ["In", "8b", 0.375, 0.375, 0.375]], "relaxed_in": "PBE+D3", "starting_structure": "a measured one from the Crystallography Open Database"}, "notes_on_the_results": {"notes": ["Sound, from the elastic constants by the DFT code's PBE+D3: in a polycrystal 3.30 km/s lengthwise and 1.58 in shear, from a bulk modulus of 39.9 GPa, a shear modulus of 13.1 GPa and a density of 5.26 g/cm³. Its acoustic impedance is 17.4 MRayl.", "The three waves' speeds in km/s are 2.87, 2.49 and 2.49 along a. Over all directions they range from 0.69 to 3.98.", "Debye temperature: 175 K, from a mean speed of 1.58 km/s, which is over the single crystal's directions and weights the slowest waves most.", "Cahill's model gives 0.48 W/(m K) at 300 K for the conductivity that its lattice would have as a glass, which is roughly the least that it could have.", "In PBE+D3 it is a metal, whose electrons carry and scatter heat, so Slack's estimate is left out."]}, "run_times": {"this_calculation": ["PBE+D3 relaxation in a fixed cell for the elastic constants, 2 runs (4 atoms, 16×16×16 k-mesh, 3 steps): 8 to 10 s each on 16 vCPUs (AMD EPYC)."]}}